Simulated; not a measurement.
{"formula": "Na3GeTe3", "space_group": "P2_1/c", "property": "surface energy and band edges", "of": {"face": "(0 1 0)", "termination": "Na, with Te at 0.93 Å beneath it as cut"}, "method": {"name": "r²SCAN+rVV10 on a slab, with HSE06 for the band edges that are marked so", "program": "dft", "known_error": "In our tests on ten faces, ionisation energies were on average 0.4 eV off in HSE06 and 0.8 in r²SCAN, and up to 1.1 and 1.7 too low (MgO), and seven faces' affinities 0.3 and 0.4 eV off on average, and up to 0.9 and 1.2; the surface energy is untested."}, "notes": ["The cut isn't flat, but goes round some atoms.", "The cut breaks 17.7 Na–Te (3.07 to 3.65 Å) bonds per nm², for the two new faces together.", "The slab is bare and stoichiometric. A learned potential (PET-OMat) chose its cut and starting positions, from which r²SCAN+rVV10 relaxed it, with its middle held. A reconstruction may have been missed.", "The values leave out spin–orbit coupling.", "The remaining notes are on the crystal's structure and ground state.", "The gap in r²SCAN+rVV10 is typically 20 to 30% too narrow, by our tests."], "caution": "Some of these results are doubtful; see the notes after them.", "values": {"surface_energy_J_per_m2": 0.29, "ionisation_energy_eV": 4.3, "electron_affinity_eV": 2.68, "ionisation_energy_hse06_eV": 4.53, "electron_affinity_hse06_eV": 2.47, "gap_at_face_eV": 1.62, "tensile_surface_stress_averaged_over_directions_N_per_m": 0.1, "outer_atoms_move_out_from_slab_middle_A": {"Na": -0.49}}, "structure": {"cell": {"a": 8.829, "b": 12.828, "c": 8.876, "beta": 119.94}, "sites": [["Na", "4e", 0.0066, 0.1539, 0.0236], ["Na", "4e", 0.232, 0.0606, 0.528], ["Na", "4e", 0.4677, 0.7284, 0.2198], ["Ge", "4e", 0.3471, 0.0096, 0.9647], ["Te", "4e", 0.1586, 0.6244, 0.2282], ["Te", "4e", 0.2501, 0.1987, 0.8641], ["Te", "4e", 0.3413, 0.529, 0.7464]], "relaxed_in": "r²SCAN+rVV10", "starting_structure": "a calculated one from the Materials Project", "slab": {"atoms": 56, "thickness_A": 25.7, "surface_cell": {"a": 8.83, "b": 8.86, "gamma": 60.2}}}, "ground_state": {"method": "r²SCAN+rVV10", "program": "dft", "energy_above_hull_meV_per_atom": 11, "magnetic_order": "none"}, "notes_on_the_results": {"notes": ["Relaxing moves Na atoms by up to 1.2 Å, so the values are of a face that has rearranged, and may no longer end as it was cut.", "Another cut of this face gives 0.28 J/m².", "The remaining notes are on the crystal's structure and ground state.", "Learned potentials relaxed some other structures of this formula and put them higher, and DFT didn't calculate them, so one may still be lower."]}, "run_times": {"this_property": ["The learned potential PET-OMat, first guess at the structure, which DFT may not use (28 atoms): 12 s on 4 vCPUs (AMD EPYC).", "The learned potential PET-OMat, screening and relaxations of candidate slabs, 3 runs (at most 128 atoms): from 2.9 min (1 face) to 9.2 min (15 faces) on 16 vCPUs, summing to 16 min.", "r²SCAN+rVV10 relaxation in a fixed cell, 8 runs (4 k-points, cell with vacuum): from 19 s (28 atoms, 5 steps) to 1.8 min (56 atoms, 9 steps) on 16 vCPUs (AMD EPYC), summing to 7.1 min.", "r²SCAN+rVV10 relaxation in a fixed cell (56 atoms, 4 k-points, cell with vacuum, 5 steps): 5 s on one H100 GPU.", "r²SCAN+rVV10 single point, 9 runs (cell with vacuum): from 15 s (56 atoms, 2 k-points) to 78 s (56 atoms, 6 k-points) on 16 vCPUs, summing to 5.6 min.", "r²SCAN+rVV10 single point, 6 runs: from 19 s (28 atoms, 18 k-points) to 1.9 min (56 atoms, 6 k-points, cell with vacuum) on 4 vCPUs, summing to 5.5 min.", "r²SCAN+rVV10 single point (56 atoms, 6 k-points, cell with vacuum): 4 s on one H100 GPU.", "r²SCAN+rVV10 single point with band energies, 6 runs: from 11 s (28 atoms, 12 k-points, bands at 1 k-point) to 2.4 min (84 atoms, 6 k-points, bands at 17 k-points, cell with vacuum) on 16 vCPUs (AMD EPYC), summing to 8.7 min.", "HSE06 single point with band energies (28 atoms, 10 k-points, bands at 5 k-points): 29 s on 32 vCPUs (AMD EPYC).", "HSE06 single point, 4 runs (cell with vacuum): from 48 s (28 atoms, 4 k-points) to 1.7 min (56 atoms, 2 k-points) on 16 vCPUs, summing to 5.0 min.", "Together these used 12 vCPU-hours and 9 s of an H100.", "These runs were for 5 cuts of its faces together."]}}